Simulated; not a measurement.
{"subject": "A step of wet etching: the Si–N bond of Si(NH₂)₃–NHSi(CH₃)₃, attacked in water by HF₂⁻, with 3 further water molecules", "context": "The cluster is a free molecule that stands for one site of SiCN, with no lattice to hold it. The etchant is met in buffered and dilute HF. Clusters and etchants are crossed systematically, so this needn't be a workable etch, and one step's rate isn't a film's etch rate.", "cluster_smiles": "C[Si](C)(C)[NH:2][Si:1](N)(N)N", "etchant_smiles": "[F-:3].F", "numbered_atoms": "1 is the centre, 2 leaves it, and 3 or an atom like it attacks. Protons on N, O, S and halogens are free to move, so the names are of the starting forms.", "total_charge": -1, "method": {"search": "A learned potential (OrbMol-v2), with a correction for the solvent that we fitted to DFT, searched at random for the complexes, intermediates and saddles, with protons passing directly or by way of the other molecules. It kept only paths on which the named etchant breaks the named bond, though a water may bind the centre too, and which leave the cluster's other bonds whole. So an attack by another of the molecules, on another bond or on a capping group may be faster. Most of that search ran on a quicker network that we taught to copy the potential, which then refined the lowest. All structures are closed shells, so no path by way of radicals, or of the solid's own electrons and holes, was searched.", "structures_and_vibrations": "B3LYP-D4 in PySCF, in a C-PCM continuum of water with SMD's radii (but at least 2 Å for metals), then converged the lowest candidates, followed each saddle downhill to both its ends by relaxations in short steps, and gave the vibrations, by differences of its forces. Its basis is def2-SVP on H to F, and def2-TZVP on heavier atoms without the main groups' f functions, with diffuse functions on N, chalcogens and halogens. Every structure, vibration and energy here is from DFT or beyond. ", "energies": "Final energies are single points by PySCF, in the def2-TZVPD basis with density fitting, in SMD's continuum of water at 25 °C, with SMD18's radii for Br and I and at least 2 Å for each metal. Elements past Kr have def2's scalar-relativistic core potentials, and there is no other relativity, no spin–orbit coupling and no counterpoise correction. The second continuum is C-PCM, with 1.2 times the van der Waals radii (1.32 Å for H, and at least 2.4 Å for metals) and no surface tensions. The values in a vacuum are on the same structures. There most ions with two or more negative charges don't bind their last electrons, which only the basis holds in. CCSD(T) is a composite estimate of its basis limit in a vacuum, with ωB97M-V's solvation energy added: Hartree–Fock in quadruple zeta, MP2's correlation extrapolated from triple and quadruple zeta (both by PySCF), and Psi4's DLPNO-CCSD(T) less its local MP2 in triple zeta, with its normal cut-offs, but for a tight one on pairs and looser ones on triples. The bases are jun-cc-pV(n+d)Z for H, B to F and Al to Cl, cc-pwCVnZ for the d block, and aug-cc-pwCVnZ less its highest diffuse shell for the heavier p block, with core potentials from Cu on. The d block's outer cores and the heavier p block's d shells are correlated, and other cores are frozen. On 14 small reactions of ours, the local approximation was 0.014 eV (0.6% of their mean size) from canonical CCSD(T) on average, and at most 0.04 eV (3%), and bound every complex a little too weakly.", "charges_and_bond_orders": "Charges, Wiberg's bond orders (both in intrinsic atomic orbitals) and frontier levels are ωB97M-V's in SMD. Atoms are numbered by their lines in that point's own structure, and angles are in degrees.", "free_energies": "A free energy adds to each method's energy the zero-point and thermal terms of a rigid rotor and harmonic oscillator, with Grimme's free-rotor entropy for soft modes, at 1 mol/L. Each state is the lowest arrangement that was found for it, with no symmetry number or entropy of conformers, so values are for one bond. Changes of conformer and of hydrogen bonds, the moves of protons away from an intermediate's centre or within the reactants' and products' complexes, and a metal's uptake of water are all taken to be fast.", "barriers_and_rates": "The barrier is the largest rise in free energy along the path, from the separate reactants, their complex, or any intermediate that is reached before that rise's top. B3LYP-D4, with estimated thermal terms, judges which minima off the path are so reached. But where such a minimum seemed deep enough to raise the barrier, and its way in lay within about 30 kJ/mol of that top, ωB97M-V at 25 °C settles it for all methods. Every method's barrier is along the path that is lowest by ωB97M-V, which needn't be its own lowest. Rates are Eyring's, with no tunnelling or recrossing. The continuum is that of pure water at 25 °C at every temperature, which is a rough stand-in for a hot or concentrated bath, and its own entropy is counted in the energy. Bringing molecules together costs a gas's entropy here, so a barrier from the separate reactants probably grows too fast with temperature, by roughly 15 kJ/mol in 100 K, and these rates give no reliable activation energy."}, "known_errors": "These calculations missed their check against measurements, in every method. On 31 measured rates of molecules in water, ωB97M-V's barriers are 13 kJ/mol (17%) off on average, which is over a hundredfold in rate. It orders 49 of 53 clearly different pairs of molecules' rates rightly, but its differences are about as far off as the measured ones are large. Against 19 etch rates of Si, Ge and their compounds, each taken as one site's barrier, it's 27 kJ/mol (30%) off, and orders only 16 of 21 clear pairs rightly, so it doesn't predict selectivities. Its 22 activation energies are 30 kJ/mol (51%) too low on average. No molecule tested an oxidation, fluoride's attack on Si, or any bond of Si or Ge but Si–O, and nothing tested HfO₂, ZrO₂, a low-k film or any III–V compound but AlN. For Si–N bonds, ωB97M-V's barriers are 38 kJ/mol (40%) too low on average against six etch rates of silicon nitride, and they wrongly make it faster than silica in dilute HF. In our own tests, three new searches in place of the one, with an earlier and less thorough way of following them up, moved 102 barriers by 4 kJ/mol (6%) on average, 13 of them by over 10, and by at most 26. Converging and vibrating the structures again in a triple-zeta basis on every atom moved 21 smaller cases' barriers by 1.2 kJ/mol (1.4%) on average, and by at most 4. The forces leave out the grid's response. Adding it, on a finer grid, moved 34 structures' free energies by 0.3 kJ/mol on average (0.4% of a typical barrier), and by at most 3.", "separate_reactants": {"about": "The zero of every level is the cluster alone at 1 mol/L, and the etchant together with its waters at 1 mol/L, each in the continuum. The etchant's waters are arranged as in a further search, for forms with fewer hydrogen bonds, whose softer vibrations lower the free energy. ", "cluster": {"centre": "Si6", "centre's_charge": 1.73, "centre's_neighbours": [{"atoms": "Si6–N5", "group": "NH(Si), which leaves", "length_ang": 1.723, "bond_order": 0.77, "charge": -1.18, "hydrogen_bonds_accepted": 0}, {"atoms": "Si6–N7", "group": "NH₂", "length_ang": 1.727, "bond_order": 0.8, "charge": -1.05, "hydrogen_bonds_accepted": 0, "angle_from_the_leaving_atom": 104}, {"atoms": "Si6–N8", "group": "NH₂", "length_ang": 1.724, "bond_order": 0.79, "charge": -1.05, "hydrogen_bonds_accepted": 0, "angle_from_the_leaving_atom": 105}, {"atoms": "Si6–N9", "group": "NH₂", "length_ang": 1.725, "bond_order": 0.8, "charge": -1.06, "hydrogen_bonds_accepted": 0, "angle_from_the_leaving_atom": 121}], "highest_filled_eV": -9.007, "lowest_empty_eV": 0.826}, "etchant_with_its_waters": {"molecules": "HF₂⁻ + 3 H₂O", "highest_filled_eV": -11.33, "imaginary_modes_counted_as_real_per_cm": ["52i"]}}, "mechanism": "associative: the centre takes a new group, and the bond breaks afterwards", "lowest_path_found": [{"point": "the reactants' complex", "molecules": "Si₂C₃H₁₇N₄⁺ + 2 F⁻ + 3 H₂O", "free_energy_at_25_C_kJ_per_mol": {"ωB97M-V": 25.1, "PBE0-D3(BJ)": 14.6, "r²SCAN-D4": 10.7, "LC-ωPBE-D3(BJ)": 19.3, "ωB97M-V in C-PCM": 40.3}, "energy_without_thermal_terms_by_ωB97M-V_kJ_per_mol": -60.6, "centre": "Si6", "centre's_charge": 1.76, "centre's_neighbours": [{"atoms": "Si6–N5", "group": "NH(Si), which leaves", "length_ang": 1.712, "bond_order": 0.81, "charge": -1.16, "hydrogen_bonds_accepted": 1}, {"atoms": "Si6–N7", "group": "NH₃", "length_ang": 1.82, "bond_order": 0.59, "charge": -0.83, "hydrogen_bonds_accepted": 0, "angle_from_the_leaving_atom": 103}, {"atoms": "Si6–N8", "group": "NH₂", "length_ang": 1.714, "bond_order": 0.81, "charge": -1.02, "hydrogen_bonds_accepted": 1, "angle_from_the_leaving_atom": 119}, {"atoms": "Si6–N9", "group": "NH₂", "length_ang": 1.691, "bond_order": 0.88, "charge": -1.04, "hydrogen_bonds_accepted": 0, "angle_from_the_leaving_atom": 112}]}, {"point": "saddle 1", "what": "Between the two ends of its descents, Si6–F11 forms.", "unstable_mode_per_cm": "146i", "that_mode_mostly_changes": ["Si6–F11"], "free_energy_at_25_C_kJ_per_mol": {"ωB97M-V": 40.6, "PBE0-D3(BJ)": 40.9, "r²SCAN-D4": 31.2, "LC-ωPBE-D3(BJ)": 40.4, "ωB97M-V in C-PCM": 58.9}, "energy_without_thermal_terms_by_ωB97M-V_kJ_per_mol": -49.8, "centre": "Si6", "centre's_charge": 1.74, "centre's_neighbours": [{"atoms": "Si6–N5", "group": "NH(Si), which leaves", "length_ang": 1.708, "bond_order": 0.82, "charge": -1.16, "hydrogen_bonds_accepted": 0}, {"atoms": "Si6–N7", "group": "NH₃", "length_ang": 1.859, "bond_order": 0.53, "charge": -0.79, "hydrogen_bonds_accepted": 0, "angle_from_the_leaving_atom": 110}, {"atoms": "Si6–N8", "group": "NH₂", "length_ang": 1.703, "bond_order": 0.87, "charge": -1.02, "hydrogen_bonds_accepted": 0, "angle_from_the_leaving_atom": 122}, {"atoms": "Si6–N9", "group": "NH₂", "length_ang": 1.761, "bond_order": 0.73, "charge": -1.01, "hydrogen_bonds_accepted": 1, "angle_from_the_leaving_atom": 108}, {"atoms": "Si6–F11", "group": "F", "length_ang": 2.28, "bond_order": 0.18, "charge": -0.69, "hydrogen_bonds_accepted": 2, "angle_from_the_leaving_atom": 82}]}, {"point": "intermediate 1", "what": "an adduct", "molecules": "Si₂C₃H₁₇N₄F + F⁻ + 3 H₂O", "free_energy_at_25_C_kJ_per_mol": {"ωB97M-V": -14.7, "PBE0-D3(BJ)": -12.3, "r²SCAN-D4": -24.2, "LC-ωPBE-D3(BJ)": -10.6, "ωB97M-V in C-PCM": -6.5}, "energy_without_thermal_terms_by_ωB97M-V_kJ_per_mol": -108.0, "centre": "Si6", "centre's_charge": 1.75, "centre's_neighbours": [{"atoms": "Si6–N5", "group": "NH(Si), which leaves", "length_ang": 1.75, "bond_order": 0.72, "charge": -1.16, "hydrogen_bonds_accepted": 1}, {"atoms": "Si6–N7", "group": "NH₂", "length_ang": 1.732, "bond_order": 0.8, "charge": -1.04, "hydrogen_bonds_accepted": 0, "angle_from_the_leaving_atom": 122}, {"atoms": "Si6–N8", "group": "NH₃", "length_ang": 2.035, "bond_order": 0.4, "charge": -0.78, "hydrogen_bonds_accepted": 0, "angle_from_the_leaving_atom": 88}, {"atoms": "Si6–N9", "group": "NH₂", "length_ang": 1.762, "bond_order": 0.72, "charge": -1.01, "hydrogen_bonds_accepted": 1, "angle_from_the_leaving_atom": 116}, {"atoms": "Si6–F11", "group": "F", "length_ang": 1.721, "bond_order": 0.47, "charge": -0.65, "hydrogen_bonds_accepted": 0, "angle_from_the_leaving_atom": 94}]}, {"point": "saddle 2", "what": "Between the two ends of its descents, H35 moves from O13 to N5.", "unstable_mode_per_cm": "899i", "that_mode_mostly_changes": ["O13–H35", "N5–H35"], "free_energy_at_25_C_kJ_per_mol": {"ωB97M-V": 29.1, "PBE0-D3(BJ)": 22.7, "r²SCAN-D4": 8.6, "LC-ωPBE-D3(BJ)": 25.7, "ωB97M-V in C-PCM": 39.3}, "energy_without_thermal_terms_by_ωB97M-V_kJ_per_mol": -54.7, "note": "By ωB97M-V, with the thermal terms, it lies under a neighbouring minimum, and so is no barrier from that side.", "centre": "Si6", "centre's_charge": 1.75, "centre's_neighbours": [{"atoms": "Si6–N5", "group": "NH₂(Si), which leaves", "length_ang": 1.818, "bond_order": 0.59, "charge": -1.04, "hydrogen_bonds_accepted": 0}, {"atoms": "Si6–N7", "group": "NH₂", "length_ang": 1.719, "bond_order": 0.82, "charge": -1.03, "hydrogen_bonds_accepted": 0, "angle_from_the_leaving_atom": 119}, {"atoms": "Si6–N8", "group": "NH₃", "length_ang": 1.998, "bond_order": 0.43, "charge": -0.79, "hydrogen_bonds_accepted": 0, "angle_from_the_leaving_atom": 89}, {"atoms": "Si6–N9", "group": "NH₂", "length_ang": 1.724, "bond_order": 0.81, "charge": -1.04, "hydrogen_bonds_accepted": 0, "angle_from_the_leaving_atom": 114}, {"atoms": "Si6–F11", "group": "F", "length_ang": 1.727, "bond_order": 0.47, "charge": -0.63, "hydrogen_bonds_accepted": 1, "angle_from_the_leaving_atom": 92}], "other_changing_bonds": [{"atoms": "N5–H35", "length_ang": 1.231, "bond_order": 0.49}, {"atoms": "O13–H35", "length_ang": 1.305, "bond_order": 0.36}]}, {"point": "intermediate 2", "what": "an adduct", "molecules": "Si₂C₃H₁₈N₄F⁺ + F⁻ + OH⁻ + 2 H₂O", "free_energy_at_25_C_kJ_per_mol": {"ωB97M-V": 32.1, "PBE0-D3(BJ)": 28.4, "r²SCAN-D4": 16.0, "LC-ωPBE-D3(BJ)": 29.5, "ωB97M-V in C-PCM": 47.8}, "energy_without_thermal_terms_by_ωB97M-V_kJ_per_mol": -60.3, "centre": "Si6", "centre's_charge": 1.76, "centre's_neighbours": [{"atoms": "Si6–N5", "group": "NH₂(Si), which leaves", "length_ang": 1.848, "bond_order": 0.54, "charge": -0.98, "hydrogen_bonds_accepted": 0}, {"atoms": "Si6–N7", "group": "NH₃", "length_ang": 1.977, "bond_order": 0.45, "charge": -0.79, "hydrogen_bonds_accepted": 0, "angle_from_the_leaving_atom": 88}, {"atoms": "Si6–N8", "group": "NH₂", "length_ang": 1.716, "bond_order": 0.83, "charge": -1.04, "hydrogen_bonds_accepted": 0, "angle_from_the_leaving_atom": 113}, {"atoms": "Si6–N9", "group": "NH₂", "length_ang": 1.713, "bond_order": 0.83, "charge": -1.03, "hydrogen_bonds_accepted": 0, "angle_from_the_leaving_atom": 118}, {"atoms": "Si6–F11", "group": "F", "length_ang": 1.724, "bond_order": 0.47, "charge": -0.63, "hydrogen_bonds_accepted": 1, "angle_from_the_leaving_atom": 90}]}, {"point": "saddle 3", "what": "Between the two ends of its descents, H33 moves from N7 to O12.", "unstable_mode_per_cm": "1024i", "that_mode_mostly_changes": ["N7–H33", "O12–H33"], "free_energy_at_25_C_kJ_per_mol": {"ωB97M-V": 35.3, "PBE0-D3(BJ)": 29.1, "r²SCAN-D4": 15.4, "LC-ωPBE-D3(BJ)": 32.0, "ωB97M-V in C-PCM": 46.5}, "energy_without_thermal_terms_by_ωB97M-V_kJ_per_mol": -46.2, "centre": "Si6", "centre's_charge": 1.75, "centre's_neighbours": [{"atoms": "Si6–N5", "group": "NH₂(Si), which leaves", "length_ang": 1.877, "bond_order": 0.51, "charge": -0.95, "hydrogen_bonds_accepted": 0}, {"atoms": "Si6–N7", "group": "NH₂", "length_ang": 1.889, "bond_order": 0.54, "charge": -0.9, "hydrogen_bonds_accepted": 1, "angle_from_the_leaving_atom": 89}, {"atoms": "Si6–N8", "group": "NH₂", "length_ang": 1.721, "bond_order": 0.82, "charge": -1.03, "hydrogen_bonds_accepted": 0, "angle_from_the_leaving_atom": 113}, {"atoms": "Si6–N9", "group": "NH₂", "length_ang": 1.719, "bond_order": 0.82, "charge": -1.03, "hydrogen_bonds_accepted": 0, "angle_from_the_leaving_atom": 117}, {"atoms": "Si6–F11", "group": "F", "length_ang": 1.755, "bond_order": 0.44, "charge": -0.64, "hydrogen_bonds_accepted": 1, "angle_from_the_leaving_atom": 88}], "other_changing_bonds": [{"atoms": "N7–H33", "length_ang": 1.302, "bond_order": 0.43}, {"atoms": "O12–H33", "length_ang": 1.212, "bond_order": 0.44}]}, {"point": "intermediate 3", "what": "an adduct", "molecules": "Si₂C₃H₁₇N₄F + F⁻ + 3 H₂O", "free_energy_at_25_C_kJ_per_mol": {"ωB97M-V": 10.5, "PBE0-D3(BJ)": 10.0, "r²SCAN-D4": 0.2, "LC-ωPBE-D3(BJ)": 11.7, "ωB97M-V in C-PCM": 23.9}, "energy_without_thermal_terms_by_ωB97M-V_kJ_per_mol": -85.2, "centre": "Si6", "centre's_charge": 1.76, "centre's_neighbours": [{"atoms": "Si6–N5", "group": "NH₂(Si), which leaves", "length_ang": 2.038, "bond_order": 0.4, "charge": -0.94, "hydrogen_bonds_accepted": 0}, {"atoms": "Si6–N7", "group": "NH₂", "length_ang": 1.727, "bond_order": 0.8, "charge": -1.04, "hydrogen_bonds_accepted": 0, "angle_from_the_leaving_atom": 89}, {"atoms": "Si6–N8", "group": "NH₂", "length_ang": 1.757, "bond_order": 0.73, "charge": -1.0, "hydrogen_bonds_accepted": 1, "angle_from_the_leaving_atom": 90}, {"atoms": "Si6–N9", "group": "NH₂", "length_ang": 1.764, "bond_order": 0.72, "charge": -1.01, "hydrogen_bonds_accepted": 1, "angle_from_the_leaving_atom": 87}, {"atoms": "Si6–F10", "group": "F", "length_ang": 1.732, "bond_order": 0.47, "charge": -0.67, "hydrogen_bonds_accepted": 0, "angle_from_the_leaving_atom": 178}]}, {"point": "saddle 4", "what": "Between the two ends of its descents, Si6–N5 breaks.", "unstable_mode_per_cm": "61i", "that_mode_mostly_changes": ["N5–Si6"], "free_energy_at_25_C_kJ_per_mol": {"ωB97M-V": 17.4, "PBE0-D3(BJ)": 20.3, "r²SCAN-D4": 8.5, "LC-ωPBE-D3(BJ)": 25.9, "ωB97M-V in C-PCM": 26.8}, "energy_without_thermal_terms_by_ωB97M-V_kJ_per_mol": -66.3, "centre": "Si6", "centre's_charge": 1.84, "centre's_neighbours": [{"atoms": "Si6–N5", "group": "NH₂(Si), which leaves", "length_ang": 2.898, "bond_order": 0.08, "charge": -1.01, "hydrogen_bonds_accepted": 0}, {"atoms": "Si6–N7", "group": "NH₂", "length_ang": 1.712, "bond_order": 0.82, "charge": -1.05, "hydrogen_bonds_accepted": 0, "angle_from_the_leaving_atom": 82}, {"atoms": "Si6–N8", "group": "NH₂", "length_ang": 1.731, "bond_order": 0.76, "charge": -1.02, "hydrogen_bonds_accepted": 1, "angle_from_the_leaving_atom": 79}, {"atoms": "Si6–N9", "group": "NH₂", "length_ang": 1.719, "bond_order": 0.79, "charge": -1.03, "hydrogen_bonds_accepted": 1, "angle_from_the_leaving_atom": 75}, {"atoms": "Si6–F10", "group": "F", "length_ang": 1.649, "bond_order": 0.58, "charge": -0.61, "hydrogen_bonds_accepted": 0, "angle_from_the_leaving_atom": 177}]}, {"point": "the products' complex", "molecules": "SiC₃H₁₁N + SiH₆N₃F + F⁻ + 3 H₂O", "free_energy_at_25_C_kJ_per_mol": {"ωB97M-V": -9.6, "PBE0-D3(BJ)": -10.5, "r²SCAN-D4": -20.4, "LC-ωPBE-D3(BJ)": -2.9, "ωB97M-V in C-PCM": 5.2}, "energy_without_thermal_terms_by_ωB97M-V_kJ_per_mol": -91.5, "centre": "Si6", "centre's_charge": 1.84, "centre's_neighbours": [{"atoms": "Si6–N5", "group": "NH₂(Si), which leaves", "length_ang": 4.49, "bond_order": 0, "charge": -0.99, "hydrogen_bonds_accepted": 1}, {"atoms": "Si6–N7", "group": "NH₂", "length_ang": 1.691, "bond_order": 0.86, "charge": -1.06, "hydrogen_bonds_accepted": 0}, {"atoms": "Si6–N8", "group": "NH₂", "length_ang": 1.719, "bond_order": 0.78, "charge": -1.03, "hydrogen_bonds_accepted": 1}, {"atoms": "Si6–N9", "group": "NH₂", "length_ang": 1.711, "bond_order": 0.81, "charge": -1.03, "hydrogen_bonds_accepted": 1}, {"atoms": "Si6–F10", "group": "F", "length_ang": 1.637, "bond_order": 0.59, "charge": -0.6, "hydrogen_bonds_accepted": 0}], "imaginary_modes_counted_as_real_per_cm": ["10i"]}], "net_reaction": {"about": "That bond's reaction with the neutral reagent, between separate molecules in the continuum with no explicit water, each at 1 mol/L but for water, which is pure. Against eight measured equilibria, ωB97M-V's net reactions are 28 kJ/mol (109%) too favourable for the four in which HF replaces a borate's OH, and 6 (47%) off on average for the rest. Against the NBS tables (Wagman et al., J. Phys. Chem. Ref. Data 11, Suppl. 2, 1982), ωB97M-V in SMD hydrates a lone HF 14 kJ/mol (43%) too weakly, and a water 4 kJ/mol (16%) too strongly, which by itself makes the side with HF too high.", "smiles": "C[Si](C)(C)N[Si](N)(N)N + F >> C[Si](C)(C)N + N[Si](N)(N)F", "free_energy_at_25_C_kJ_per_mol": {"ωB97M-V": -88.1, "PBE0-D3(BJ)": -83.1, "r²SCAN-D4": -92.2, "LC-ωPBE-D3(BJ)": -83.0, "CCSD(T)": -85.9, "ωB97M-V in C-PCM": -90.5}, "energy_without_thermal_terms_by_ωB97M-V_kJ_per_mol": -71.6}, "other_saddles_or_held_points": {"about": "These are the structures' own B3LYP-D4 energies, with no thermal terms, above the reactants' complex. None is on the paths above.", "list": [{"between": ["the reactants' complex", "intermediate 3"], "is_a_saddle": true, "energy_kJ_per_mol": 50.5, "changing_bonds_ang": ["Si–F 2.19"]}]}, "starts_in_the_search": 10552, "series": ["Si(NH₂)₃ bound to N, in which what changes is the group that leaves", "Si(NH₂)₃–NHSi(CH₃)₃ with each etchant"], "structures_ang": {"the separate cluster": ["C 1.235 0.379 2.155", "Si -0.045 -0.573 1.170", "C -0.104 -2.341 1.786", "C -1.716 0.245 1.397", "N 0.370 -0.636 -0.523", "Si 0.193 0.530 -1.779", "N 1.139 -0.093 -3.084", "N 0.550 2.041 -1.030", "N -1.343 0.819 -2.511", "H 0.979 0.383 3.228", "H 2.234 -0.076 2.045", "H 1.301 1.427 1.822", "H -0.340 -2.372 2.862", "H -0.872 -2.925 1.252", "H 0.867 -2.844 1.640", "H -1.987 0.292 2.465", "H -1.710 1.275 1.005", "H -2.504 -0.315 0.868", "H 0.616 -1.569 -0.855", "H 1.123 0.389 -3.980", "H 2.072 -0.453 -2.896", "H 0.415 2.905 -1.552", "H 1.350 2.121 -0.409", "H -2.069 1.285 -1.971", "H -1.752 0.103 -3.107"], "the reactants' complex": ["C 1.728 0.200 2.538", "Si -0.110 0.533 2.524", "C -0.493 2.274 3.078", "C -1.002 -0.694 3.617", "N -0.658 0.376 0.854", "Si -0.112 -0.730 -0.332", "N -1.179 -0.369 -1.761", "N 1.456 -0.519 -0.991", "N -0.213 -2.333 0.200", "F -0.788 -1.894 -3.903", "F -0.519 1.950 -2.860", "O -0.112 0.437 -5.019", "O 1.628 -2.535 -3.115", "O 0.221 2.948 -0.556", "H 2.268 0.907 1.887", "H 1.958 -0.824 2.201", "H 2.120 0.311 3.563", "H -0.224 2.413 4.138", "H -1.570 2.489 2.973", "H 0.062 3.017 2.483", "H -2.093 -0.532 3.579", "H -0.800 -1.729 3.296", "H -0.681 -0.593 4.668", "H -1.620 0.701 0.720", "H -1.050 -1.051 -2.567", "H -0.970 0.590 -2.174", "H -2.176 -0.381 -1.518", "H 2.242 -0.759 -0.387", "H -0.903 -2.626 0.886", "H 0.152 -3.114 -0.339", "H 1.660 0.358 -1.471", "H -0.360 -0.451 -4.658", "H -0.238 1.048 -4.252", "H 1.694 -1.878 -2.387", "H 0.720 -2.358 -3.477", "H 0.002 2.191 0.021", "H -0.042 2.629 -1.461"], "saddle 1": ["C 1.021 -0.162 2.620", "Si -0.630 0.608 2.175", "C -0.724 2.336 2.886", "C -2.011 -0.450 2.866", "N -0.774 0.791 0.444", "Si -0.484 -0.323 -0.817", "N 1.344 -0.543 -1.068", "N -1.501 -0.413 -2.180", "N -0.727 -1.947 -0.182", "F 1.738 -1.705 -3.424", "F 0.127 1.575 -1.923", "O 1.136 0.747 -4.272", "O 1.701 3.106 -0.510", "O 0.228 -3.612 -2.347", "H 1.850 0.458 2.241", "H 1.133 -1.172 2.192", "H 1.132 -0.250 3.714", "H -1.687 2.816 2.643", "H 0.083 2.970 2.482", "H -0.622 2.315 3.984", "H -1.973 -1.475 2.463", "H -1.937 -0.516 3.964", "H -2.996 -0.023 2.616", "H -0.746 1.762 0.137", "H 1.766 -1.122 -0.334", "H 1.833 0.356 -1.069", "H 1.553 -1.016 -1.997", "H -1.790 -1.322 -2.531", "H -0.172 -2.232 0.624", "H -1.698 -2.194 0.014", "H -1.488 0.300 -2.900", "H 0.754 1.108 -3.437", "H 1.367 -0.187 -4.035", "H 1.445 2.931 0.408", "H 1.089 2.536 -1.050", "H 0.796 -2.950 -2.817", "H -0.136 -3.102 -1.580"], "intermediate 1": ["C -0.064 -0.708 2.767", "Si 0.501 0.662 1.615", "C 2.332 0.965 1.861", "C -0.463 2.215 2.039", "N 0.195 0.075 0.001", "Si 0.395 0.880 -1.540", "N 1.810 0.649 -2.512", "N -0.388 -0.778 -2.424", "N -1.012 1.761 -2.129", "F -2.240 -1.682 -0.527", "F 1.069 2.300 -0.840", "O -3.199 0.789 -0.560", "O -0.804 -3.686 0.161", "O 1.671 -2.398 -0.191", "H 0.502 -1.637 2.590", "H -1.134 -0.931 2.619", "H 0.077 -0.420 3.822", "H 2.704 1.744 1.179", "H 2.909 0.044 1.676", "H 2.537 1.290 2.896", "H -0.163 3.062 1.404", "H -1.545 2.050 1.898", "H -0.300 2.499 3.093", "H 2.032 -0.213 -3.000", "H 2.642 1.202 -2.333", "H 0.862 -2.942 -0.056", "H -1.214 -1.121 -1.899", "H 0.283 -1.550 -2.417", "H -0.929 2.776 -2.091", "H -1.399 1.504 -3.036", "H -0.663 -0.638 -3.399", "H -2.907 -0.156 -0.497", "H -2.459 1.212 -1.067", "H -0.966 -3.848 1.101", "H -0.591 -0.583 0.001", "H 1.313 -1.479 -0.128", "H -1.395 -2.907 -0.078"], "saddle 2": ["C -2.438 1.262 -1.256", "Si -0.577 1.241 -1.096", "C 0.023 2.895 -0.471", "C 0.219 0.772 -2.713", "N -0.202 -0.017 0.122", "Si 1.504 -0.455 0.574", "N 2.793 0.532 0.011", "N 1.350 0.744 2.165", "N 1.626 -1.800 1.646", "F -1.271 0.475 2.733", "F 1.673 -1.474 -0.809", "O -2.350 -1.859 2.259", "O -1.556 -2.104 -0.350", "O 0.255 -3.836 -1.218", "H -2.915 1.444 -0.279", "H -2.818 0.305 -1.648", "H -2.756 2.063 -1.943", "H 1.119 2.911 -0.363", "H -0.423 3.124 0.511", "H -0.266 3.697 -1.170", "H 1.317 0.787 -2.646", "H -0.093 -0.238 -3.024", "H -0.087 1.481 -3.500", "H -0.702 0.246 0.993", "H 3.273 0.336 -0.861", "H 3.142 1.365 0.472", "H 0.404 0.641 2.601", "H 1.442 1.733 1.918", "H 1.534 -2.745 1.285", "H 1.385 -1.754 2.631", "H 2.064 0.554 2.874", "H -1.952 -0.971 2.475", "H -2.113 -1.998 1.306", "H -2.263 -1.864 -0.967", "H -0.828 -1.035 -0.173", "H 0.994 -3.204 -1.168", "H -0.508 -3.255 -0.922"], "intermediate 2": ["C -2.221 -1.998 -0.342", "Si -1.439 -0.412 -0.930", "C -0.892 -0.536 -2.702", "C -2.565 1.034 -0.609", "N 0.040 -0.198 0.102", "Si 1.187 1.238 -0.101", "N 0.153 2.173 1.301", "N 2.534 1.178 0.960", "N 0.745 2.456 -1.221", "F 1.345 -2.611 0.227", "F 2.047 0.391 -1.333", "O -0.566 -0.027 2.777", "O 3.566 -1.913 -0.871", "O 0.850 -2.294 2.814", "H -2.457 -1.945 0.733", "H -3.160 -2.184 -0.889", "H -1.553 -2.859 -0.505", "H -1.758 -0.770 -3.344", "H -0.149 -1.340 -2.826", "H -0.447 0.406 -3.055", "H -2.117 1.983 -0.939", "H -3.512 0.893 -1.155", "H -2.802 1.114 0.464", "H 0.599 -1.084 0.029", "H -0.707 2.604 0.951", "H 0.689 2.923 1.747", "H 3.359 0.632 0.734", "H 2.516 1.462 1.934", "H 0.211 3.289 -1.000", "H 1.074 2.444 -2.181", "H -0.281 -0.206 1.121", "H -1.508 -0.147 2.962", "H -0.144 1.481 2.040", "H 3.281 -1.026 -1.152", "H 2.738 -2.255 -0.424", "H 1.049 -2.439 1.854", "H 0.294 -1.458 2.830"], "saddle 3": ["C -2.402 -1.750 -0.673", "Si -1.455 -0.189 -1.042", "C -0.850 -0.156 -2.798", "C -2.446 1.312 -0.567", "N -0.004 -0.240 0.059", "Si 1.285 1.124 0.077", "N 0.374 1.921 1.527", "N 2.642 0.772 1.076", "N 1.004 2.466 -0.960", "F 1.021 -2.778 0.110", "F 2.064 0.300 -1.263", "O -0.426 0.052 2.994", "O 3.215 -2.203 -1.125", "O 0.541 -2.509 2.691", "H -1.813 -2.646 -0.927", "H -2.670 -1.806 0.395", "H -3.334 -1.776 -1.260", "H -1.709 -0.232 -3.485", "H -0.179 -1.008 -2.996", "H -0.307 0.774 -3.023", "H -1.899 2.244 -0.769", "H -3.388 1.333 -1.141", "H -2.704 1.284 0.505", "H 0.469 -1.168 -0.075", "H -0.451 2.451 1.239", "H 0.966 2.589 2.028", "H 3.416 0.197 0.762", "H 2.665 0.945 2.075", "H 0.543 3.320 -0.667", "H 1.313 2.492 -1.926", "H -0.363 -0.311 1.028", "H -1.369 0.175 3.175", "H -0.050 1.008 2.353", "H 2.401 -2.513 -0.635", "H 3.001 -1.263 -1.275", "H 0.725 -2.614 1.721", "H 0.174 -1.597 2.793"], "intermediate 3": ["C -2.440 1.158 -1.551", "Si -1.044 -0.078 -1.556", "C -1.704 -1.817 -1.444", "C 0.035 0.143 -3.058", "N -0.090 0.242 -0.050", "Si 1.881 -0.119 0.321", "N 2.280 1.240 -0.668", "N 1.697 -1.767 -0.260", "N 1.506 0.169 2.021", "F 3.554 -0.379 0.689", "F -1.345 -0.841 2.201", "O -0.012 -3.051 1.654", "O 0.677 2.762 2.402", "O -1.951 1.672 2.654", "H -3.078 1.024 -2.440", "H -2.052 2.190 -1.561", "H -3.071 1.038 -0.655", "H -2.274 -1.965 -0.513", "H -0.914 -2.582 -1.486", "H -2.386 -1.995 -2.292", "H 0.390 1.181 -3.156", "H -0.558 -0.095 -3.958", "H 0.911 -0.523 -3.041", "H -0.175 1.243 0.160", "H 1.634 1.701 -1.300", "H 3.245 1.406 -0.933", "H 1.113 -1.944 -1.073", "H 2.575 -2.268 -0.389", "H 2.253 -0.098 2.661", "H 0.628 -0.232 2.359", "H -0.610 -0.208 0.733", "H 0.632 -2.675 1.003", "H -0.561 -2.263 1.902", "H 1.069 1.840 2.280", "H 1.013 3.067 3.258", "H -1.078 2.113 2.585", "H -1.748 0.711 2.502"], "saddle 4": ["C -2.642 1.448 -1.541", "Si -1.191 0.258 -1.504", "C -1.819 -1.498 -1.652", "C -0.027 0.673 -2.910", "N -0.292 0.364 -0.012", "Si 2.444 -0.484 0.428", "N 2.767 0.932 -0.478", "N 1.782 -1.874 -0.363", "N 1.821 -0.135 1.992", "F 3.968 -1.028 0.745", "F -0.961 -0.921 2.577", "O -0.134 -3.117 1.393", "O 0.877 2.522 2.394", "O -1.664 1.485 3.097", "H -3.191 1.381 -2.495", "H -2.298 2.489 -1.420", "H -3.350 1.230 -0.724", "H -2.451 -1.764 -0.788", "H -0.996 -2.229 -1.705", "H -2.430 -1.610 -2.563", "H 0.402 1.681 -2.780", "H -0.553 0.652 -3.879", "H 0.808 -0.045 -2.956", "H -0.072 1.312 0.295", "H 1.993 1.560 -0.676", "H 3.336 0.824 -1.317", "H 1.148 -1.699 -1.138", "H 2.468 -2.575 -0.646", "H 2.469 -0.314 2.760", "H 0.891 -0.494 2.239", "H -0.693 -0.125 0.794", "H 0.549 -2.741 0.787", "H -0.486 -2.318 1.865", "H -0.038 2.268 2.646", "H 1.304 1.646 2.215", "H -1.421 0.529 2.895", "H -2.318 1.722 2.423"], "the products' complex": ["C -0.202 2.114 1.560", "Si -1.025 0.635 2.354", "C -2.865 0.704 1.999", "C -0.716 0.592 4.196", "N -0.293 -0.819 1.697", "Si 0.157 0.818 -2.460", "N 1.488 0.734 -1.420", "N -1.220 -0.099 -1.993", "N 0.577 0.271 -4.027", "F -0.219 2.411 -2.460", "F 2.468 -2.011 -0.997", "O -0.088 -2.697 -1.208", "O 2.523 -1.096 1.496", "O 2.491 -1.947 -3.635", "H 0.894 2.072 1.662", "H -0.556 3.044 2.036", "H -0.447 2.177 0.488", "H -3.391 -0.152 2.454", "H -3.046 0.674 0.911", "H -3.315 1.631 2.393", "H 0.364 0.596 4.417", "H -1.168 1.468 4.689", "H -1.154 -0.313 4.649", "H -0.426 -0.978 0.697", "H 1.904 -0.184 -1.226", "H 1.538 1.342 -0.607", "H -1.952 -0.250 -2.689", "H -1.658 0.131 -1.100", "H 1.246 0.826 -4.561", "H -0.167 -0.053 -4.646", "H -0.567 -1.682 2.172", "H 0.870 -2.463 -1.104", "H -0.509 -1.858 -1.501", "H 2.555 -1.453 0.572", "H 1.554 -0.943 1.646", "H 1.825 -1.246 -3.808", "H 2.527 -1.997 -2.645"]}, "run_times": ["search by a learned potential (OrbMol-v2) plus a model of solvation (37 atoms): 1,161 s on 32 vCPUs (AMD EPYC).", "convergence of saddles, with the descents to their ends, by B3LYP-D4 in C-PCM water, in PySCF, 5 runs (37 atoms): 868 to 1,241 s each on 16 vCPUs (AMD EPYC, Intel Xeon).", "relaxation of the lowest candidates by B3LYP-D4 in C-PCM water, in PySCF, 6 runs (37 atoms): 154 to 808 s each on 16 vCPUs (AMD EPYC).", "vibrations by B3LYP-D4 in C-PCM water, in PySCF, 9 runs (37 atoms): 970 to 1,757 s each on 32 vCPUs (AMD EPYC, Intel Xeon).", "def2-TZVPD single points in PySCF, in four functionals in SMD water, and in ωB97M-V also in C-PCM and a vacuum, 10 runs (37 atoms): 790 to 1,452 s each on 8 vCPUs (AMD EPYC, Intel Xeon).", "search by a learned potential (OrbMol-v2) plus a model of solvation, 4 runs (11 to 25 atoms): 29 to 501 s each on 16 vCPUs (AMD EPYC).", "relaxation of the lowest candidates by B3LYP-D4 in C-PCM water, in PySCF (25 atoms): 354 s on 8 vCPUs (AMD EPYC).", "vibrations by B3LYP-D4 in C-PCM water, in PySCF (25 atoms): 541 s on 16 vCPUs (Intel Xeon).", "relaxation of the lowest candidates by B3LYP-D4 in C-PCM water, in PySCF, 4 runs (2 to 16 atoms): 12 to 105 s each on 4 vCPUs (AMD EPYC).", "vibrations by B3LYP-D4 in C-PCM water, in PySCF, 4 runs (2 to 16 atoms): 7 to 258 s each on 4 vCPUs (AMD EPYC).", "search by a learned potential (OrbMol-v2) plus a model of solvation (2 atoms): 11 s on 4 vCPUs (AMD EPYC).", "def2-TZVPD single points in PySCF, in four functionals in SMD water, and in ωB97M-V also in C-PCM and a vacuum, 5 runs (2 to 25 atoms): 11 to 712 s each on 4 vCPUs (AMD EPYC, Intel Xeon)."]}